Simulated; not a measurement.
{"formula": "BaYZn3GaO7", "space_group": "P6_3mc", "property": "spontaneous polarisation and its reversal", "method": {"name": "r²SCAN, by the Berry phase along a path from a relaxed non-polar structure, at 0 K", "program": "The DFT code, with our own scripts for that structure, the path, the branch and the barrier", "known_error": "The error of these figures isn't known, since our tests against measurement counted no such run."}, "notes": ["Of two far references that were found, DFT was given only the one that a learned potential, PET-OMat, chose after relaxing each itself. No value here is the potential's.", "References were sought only in the crystal's primitive cell. An antipolar order that needs a larger cell wasn't tried, and could lie far lower, even below the crystal.", "The search can miss a real ferroelectric, as in our tests it did NaNO₂, which reverses by turning its groups.", "The remaining notes are on the crystal's structure and ground state.", "The gap in r²SCAN is typically 20 to 30% too narrow, by our tests."], "caution": "Some of these results are doubtful; see the notes after them.", "structure": {"cell": {"a": 6.336, "c": 10.304}, "sites": [["Ba", "2b", "1/3", "2/3", 0], ["Y", "2b", "1/3", "2/3", 0.3488], ["Zn", "6c", 0.1708, 0.8292, 0.6643], ["Ga", "2a", 0, 0, 0.4137], ["O", "2a", 0, 0, 0.2326], ["O", "6c", 0.1588, 0.8412, 0.4719], ["O", "6c", 0.4929, 0.5071, 0.2144]], "relaxed_in": "r²SCAN", "starting_structure": "a calculated one from the Materials Project"}, "values": {"spontaneous_polarisation_μC_per_cm2": null, "switching_barrier_upper_bound_meV_per_atom": null, "polar_well_depth_upper_bound_meV_per_atom": null, "ideal_switching_field_upper_bound_MV_per_cm": null}, "ground_state": {"method": "r²SCAN", "program": "dft", "energy_above_hull_meV_per_atom": 0, "magnetic_order": "none"}, "notes_on_the_results": {"notes": ["This run failed a check, so its figures are only in these notes, as calculated, and aren't given as values. The route that was found is so long and so high that it says little of the crystal's own polarisation.", "The polarisation came out as 73.7 μC/cm², along −c. The polarisation is the change from the reference, a non-polar structure halfway to the reversed crystal, on the one branch that the Berry phase follows over 10 points of a path from there to the crystal, which are interpolated and not relaxed. It is the charge that this route carries, and one that moves other atoms, or turns whole molecules, can give another size or the opposite sign.", "Relaxed with its symmetry held, the reference has space group P6_322, and came out 440 meV per atom above the crystal.", "With its own axes and origin, it has a = 6.832 Å and c = 8.682 Å, with Ba at 2c (1/3, 2/3, 0.25), Y at 2d (1/3, 2/3, 0.75), Zn at 6g (0.2751, 0, 0), Ga at 2b (0, 0, 0.25), O at 2a (0, 0, 0), O at 6g (0.5375, 0, 0) and O at 6h (0.8488, 0.6976, 0.25).", "From the reference to the crystal, the crystal's sites move along the polarisation by Ba −0.31, Y +1.25, Zn +0.58, Ga +0.58, O1 −0.13, O2 −0.02 and O3 +0.06 Å, measured from the mean of the O atoms.", "Barrier to reversal: 440 meV per atom, since the reference is the top of the path. Another route could be easier.", "Ideal switching field: 121 MV/cm, from the path's steepest slope of the energy against the polarisation, with the whole crystal turning over at once. Real crystals switch at far lower fields, by moving the walls between domains, if they don't break down first.", "The path has a gap at every point that was calculated, and the reference's is 2.53 eV.", "The search found only far references, which take a large shear, or a shift of over 1.2 Å for some atom or 0.56 Å as a root mean square. A real crystal may well not switch by so long a route.", "A path with a barrier of over 300 meV per atom doesn't show that a field could reverse the crystal."]}, "run_times": {"this_property": ["The learned potential PET-OMat, screening of polarisation-switching paths (26 atoms, 2 paths): 20 s on 4 vCPUs (AMD EPYC).", "r²SCAN relaxation, 2 runs (26 atoms, 48 k-points): 17 s (2 steps) and 23 s (9 steps) on 16 vCPUs (Intel Xeon).", "r²SCAN single point (26 atoms, 180 k-points): 60 s on 4 vCPUs (Intel Xeon).", "r²SCAN single point with band energies (26 atoms, 48 k-points, bands at 33 k-points): 13 s on 16 vCPUs (Intel Xeon).", "r²SCAN single point with band energies (26 atoms, 48 k-points, bands at 14 k-points): 55 s on 4 vCPUs (Intel Xeon).", "r²SCAN single point with Berry-phase polarisation, 10 runs (26 atoms, 48 k-points): 26 to 37 s each on 4 vCPUs (Intel Xeon), summing to 5.0 min.", "Together these used 43 vCPU-minutes."]}}